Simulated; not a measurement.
{"formula": "ZnAl2O4", "space_group": "Fd-3m", "property": "a U for most anions' p and metals' d shells, and the gap", "method": {"name": "ACBN0, starting from the crystal as relaxed in r²SCAN", "program": "Octopus 16.4; Quantum ESPRESSO 7.5", "run_in": "PBEsol+U by ACBN0", "as_run": ["Octopus calculated a U, less its J, for each shell below, from its own orbitals and occupations by ACBN0, self-consistently in PBEsol, without spin or spin–orbit coupling and with no atom moved."], "by_quantity": ["band gap: PBEsol with ACBN0's U's"], "in_general": "ACBN0 gives most anions' p shells and most metals' filled or filling d shells a U, from their Hartree–Fock energy, self-consistently in PBEsol without spin–orbit coupling. Its orbitals aren't orthogonalised, which can change gaps by 1 eV. A magnet starts from its ground state's order, and its orbitals' states aren't searched. On 67 crystals, four magnetic, our tests missed measured gaps by 0.5 eV on average, and by up to 2.4. Octopus calculates the U's and the bands, and Quantum ESPRESSO checks the gap with the same U's. Our own scripts read the gaps from them."}, "notes": ["Octopus calculated a U, less its J, for each shell below, from its own orbitals and occupations by ACBN0, self-consistently in PBEsol, without spin or spin–orbit coupling and with no atom moved.", "Hubbard U: Zn 3d 3.93 and O 2p 6.25 eV. No other shell gets one. A state counts towards a U by its share on that shell, so the U is smaller, often by half, where the shell's band mixes with another.", "The band edges were sought on the k-mesh, and at the ground state's own edges and nearest valleys."], "structure": {"origin_choice": 2, "cell": {"a": 8.079}, "sites": [["Zn", "8a", 0.125, 0.125, 0.125], ["Al", "16d", 0.5, 0.5, 0.5], ["O", "32e", 0.2641, 0.2641, 0.2641]], "relaxed_in": "r²SCAN", "starting_structure": "a measured one from the Crystallography Open Database"}, "values": {"band_gap_by_ACBN0_in_eV": 6.03, "mean_U_of_the_most_electronegative_anion's_p_shell_by_ACBN0_in_eV": 6.3}, "notes_on_the_results": {"notes": ["Band gap: those U's give 6.03 eV (Quantum ESPRESSO, which checks it, gives 6.04 eV). It is direct. In plain PBEsol, on the same structure, the gap is 4.07 eV."]}, "run_times": {"this_calculation": ["Octopus, PBEsol ACBN0 self-consistent DFT+U ground state with a second run without U (14 atoms, 4×4×4 k-mesh, 34×34×34 real-space grid): 15 min on 16 vCPUs (AMD EPYC)."]}}